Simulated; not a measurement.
{"formula": "Ba2SiO4", "space_group": "Pnma", "property": "effective masses", "method": {"name": "r²SCAN without spin–orbit coupling or phonons, as the bare bands' conductivity masses, averaged over each edge's carriers at 300 K", "program": "The DFT code and BoltzTraP2 26.3.1"}, "notes": ["A carrier's mass is the harmonic mean over directions.", "The distance to the next band is the least at one k-point, among the states within 0.1 eV of the edge.", "The remaining notes are on the crystal's structure and ground state.", "The gap in r²SCAN is typically 20 to 30% too narrow, by our tests."], "caution": "Some of these results are doubtful; see the notes after them.", "structure": {"cell": {"a": 7.521, "b": 5.802, "c": 10.257}, "sites": [["Ba", "4c", 0.0086, 0.25, 0.1943], ["Ba", "4c", 0.3389, 0.25, 0.9155], ["Si", "4c", 0.272, 0.25, 0.5794], ["O", "4c", 0.194, 0.25, 0.4291], ["O", "4c", 0.4886, 0.25, 0.584], ["O", "8d", 0.1929, 0.0189, 0.6499]], "relaxed_in": "r²SCAN", "starting_structure": "a calculated one from the Materials Project"}, "values": {"electron_mass_mₑ": 0.75, "electron_masses_by_direction_mₑ": {"along c": 0.62, "along b": 0.71, "along a": 1.0}, "electron_density_of_states_mass_mₑ": 0.74, "effective_density_of_conduction_states_at_300_K_per_cm3": 1.6e+19, "conduction_bottom_at": "Γ", "distance_to_the_next_conduction_band_eV": 0.17, "hole_mass_mₑ": 3.9, "hole_masses_by_direction_mₑ": {"along a": 1.6, "along b": 9.2, "along c": 23}, "hole_density_of_states_mass_mₑ": 9.3, "effective_density_of_valence_states_at_300_K_per_cm3": 7.2e+20, "valence_top_at": "Γ", "distance_to_the_next_valence_band_eV": 0.0}, "ground_state": {"method": "r²SCAN", "program": "dft", "energy_above_hull_meV_per_atom": 0, "magnetic_order": "none"}, "notes_on_the_results": {"on_the_method": {"known_error": "We have no test on bands as narrow as its holes', whose masses depend strongly on the functional, and whose real carriers often hop as small polarons, while in our tests the electrons' masses of 12 semiconductors were 8% off HSE06's."}}, "run_times": {"this_property": ["r²SCAN single point with band energies, 5 runs (28 atoms, 24 k-points): from 14 s (bands at 30 k-points) to 54 s (bands at 320 k-points) on 16 vCPUs, summing to 3.2 min.", "BoltzTraP2, band interpolation and Boltzmann transport (28 atoms, 15 bands, 428 irreducible k-points): 5 s on 4 vCPUs (AMD EPYC).", "Together these used 51 vCPU-minutes."]}}